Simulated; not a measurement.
{"formula": "Ba2Mn2O5", "space_group": "Imma", "property": "magnetic ground state among collinear orders", "method": {"name": "r²SCAN+U (U = 1.7 eV on Mn)", "program": "dft", "known_error": "On oxides and halides with a U in our tests, it told rightly whether a magnet has a net moment or is an antiferromagnet in 158 of 184, missed measured ordered moments by 0.3 μB on average, and gave an order to 10 of 11 that really have none. Its competing phases and elements may have used any of our builds. Put on one zero, their energies agreed within 0.13 meV per atom in nine of ten, but about one magnetic run in fifty ended in another state."}, "notes": ["The moments are spins alone, and a site's is that within a sphere whose radius is about 0.4 of its atom's shortest bond.", "A label such as Mn1 counts that element's sites, in the structure's order.", "The polarisation is averaged over about 0.1 eV."], "caution": "Some of these results are doubtful; see the notes after them.", "structure": {"cell": {"a": 5.744, "b": 16.136, "c": 5.746}, "sites": [["Ba", "8h", 0, 0.1158, 0.4947], ["Mn", "4a", 0, 0, 0], ["Mn", "4e", 0, 0.25, 0.0416], ["O", "4c", 0.25, 0.25, 0.25], ["O", "8g", 0.25, 0.0045, 0.25], ["O", "8h", 0, 0.1387, 0.9593]], "relaxed_in": "r²SCAN+U (U = 1.7 eV on Mn)", "starting_structure": "a calculated one from the Materials Project"}, "values": {"magnetic_order": "ferromagnetic", "kind_of_order_is_decided_in_this_method": false, "net_moment_μB_per_formula_unit": 8.0, "magnetisation_T": 0.7, "site_moments_μB": {"Mn1": 3.63, "Mn2": 3.22, "O2": -0.04}, "spin_polarisation_at_fermi_level_percent": 100, "whole_band_gap_of_the_insulating_spin_eV": 2.65, "list_of_orders": [{"order": "parallel spins", "energy_meV_per_magnetic_atom": 0}, {"order": "spins opposed in none of the Mn2–Mn2 pairs at 3.74 Å, half of the Mn1–Mn2 pairs at 4.02 Å and none of the Mn1–Mn1 pairs at 4.07 Å", "energy_meV_per_magnetic_atom": 23}, {"order": "spins opposed in none of the Mn2–Mn2 pairs at 3.74 Å, all of the Mn1–Mn2 pairs at 4.02 Å and none of the Mn1–Mn1 pairs at 4.07 Å", "energy_meV_per_magnetic_atom": 34}, {"order": "spins opposed in all of the Mn2–Mn2 pairs at 3.74 Å, all of the Mn1–Mn2 pairs at 4.02 Å and all of the Mn1–Mn1 pairs at 4.07 Å", "energy_meV_per_magnetic_atom": 174}]}, "ground_state": {"method": "r²SCAN+U", "program": "dft", "energy_above_hull_meV_per_atom": 76}, "notes_on_the_results": {"notes": ["By their coarse meshes of k-points, the list's energies can be several meV off.", "The crystal's relaxation began in space group Ima2 with 18 atoms in the primitive cell, and ended within 0.03 Å of the higher symmetry of space group Imma.", "The crystal lies 76 meV per atom above another structure of this formula, one from our own calculations in space group Ama2.", "The pairs that O bridges at over 140° are Mn–O–Mn at 3.74 to 4.06 Å (159 to 180°).", "This is the lowest state found from 11 collinear starts. The list's distances and energies, per Mn, are from rougher runs with fewer k-points, on the structure relaxed from parallel spins. With the two compared states relaxed and with the full k-points, the best other state of short period (spins opposed in none of the Mn2–Mn2 pairs at 3.74 Å, all of Mn1–Mn2 at 4.02 Å and none of Mn1–Mn1 at 4.07 Å) lies 10.7 meV per Mn higher. An order that turns over less often, as with two layers up and two down, or unevenly, as with one spin in four, lies closer to parallel spins, at +9.5 meV per Mn with the full k-points, but isn't counted as the best other state. The list leaves out further states, from +80 up.", "The best other state, which lay at +34 meV per Mn in the rougher runs, has relaxed into a structure that differs from the ground state's by a strain of up to 2.1% and shifts of up to 0.06 Å. A start with parallel spins that is relaxed from there reaches no clearly lower form.", "The electrons with a U may settle in several states, and this is the lowest that a search found in this cell.", "It is a half-metal, with its gap in the minority spin.", "The crystal comes out as a metal with its U, which suits insulators: a U favours moments, and an order of charges or orbitals that would open a gap can be missed."]}}